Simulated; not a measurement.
{"formula": "CuCl", "space_group": "F-43m", "property": "the optical frequencies, with the atoms that move in each", "method": {"name": "lattice dynamics at Γ, starting from the crystal as relaxed in SCAN", "program": "VASP 6.6.1", "run_in": "SCAN", "as_run": ["VASP calculated the vibrations at Γ from displacements in SCAN, for the relaxed crystal."], "in_general": "The harmonic frequencies at the zone centre of the primitive cell are calculated in the ground state's own method and magnetic order, for a metal or an insulator. They leave out the longitudinal shift, anharmonicity and the rest of the zone, so they can't show that a crystal is stable. Against 15 or more crystals' measurements, r²SCAN's and HSE06's highest frequency was typically 2 or 3% off, more if soft. Our DFT code gives the force constants, or VASP the forces on displaced atoms, from which our own scripts take them. The scripts impose the crystal's symmetry and the acoustic sum rule, and find the modes."}, "notes": ["VASP calculated the vibrations at Γ from displacements in SCAN, for the relaxed crystal."], "structure": {"cell": {"a": 5.346}, "sites": [["Cu", "4a", 0, 0, 0], ["Cl", "4c", 0.25, 0.25, 0.25]], "relaxed_in": "SCAN", "starting_structure": "a measured one from the Crystallography Open Database"}, "values": {"lowest_optical_vibration_at_Γ_in_cm⁻¹": 151, "highest_vibration_at_Γ_without_the_longitudinal_shift_in_cm⁻¹": 151}, "notes_on_the_results": {"notes": ["Optical vibrations at Γ in cm⁻¹: 151 (×3). Its kinetic energy is 64% Cl and 36% Cu. In a polar crystal these are the transverse frequencies.", "Each element's frequency in cm⁻¹, if one of its atoms moved in every primitive cell, all in step, with the other atoms held, as a root mean square over sites and directions: Cu 90 and Cl 121. That leaves out the forces between an atom and its own copies, the nearest 3.8 Å away, so an atom that moved alone could be far faster. The root mean square of all the frequencies at Γ, with the three acoustic ones as zero, is 107 cm⁻¹."]}, "run_times": {"this_calculation": ["VASP, SCAN forces in one displaced cell for Γ phonons, 4 runs (2 atoms, 8×8×8 k-mesh): 50 to 66 s each on 16 vCPUs (AMD EPYC), summing to 3.9 min."]}}